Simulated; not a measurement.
{"formula": "Y3CoAlS7", "space_group": "P6_3", "property": "surface energy and band edges", "of": {"face": "(1 0 -1 0)", "termination": "S, with S at 0.40 Å and Y at 0.82 Å beneath it as cut"}, "method": {"name": "r²SCAN on a slab", "program": "dft", "known_error": "Magnets with a gap are untested, and on ten faces of other crystals ionisation energies were on average 0.8 eV too low in r²SCAN and 0.4 eV off in HSE06, and up to 1.7 and 1.1 too low."}, "notes": ["The slab was started in the crystal's magnetic order, and no other was tried at the face.", "The band edges are the crystal's own, and leave out the face's states in the gap.", "The moments are sizes, for each element's outermost atoms, however deep those lie. Each is within a sphere whose radius is about 0.4 of its atom's shortest bond, so a change in that bond at the face changes the value by that alone.", "The cut breaks 13.6 Y–S (2.75 to 3.01 Å) bonds per nm², for the two new faces together.", "The slab's atoms weren't shaken in DFT, so any distortion that orders the orbitals at the face may have been missed. In our tests with a U on six faces whose ions have a choice of orbitals, shaking lowered two surface energies, by 12 and 23%.", "The slab is bare and stoichiometric. A learned potential (PET-OMat) chose its cut and starting positions, from which r²SCAN relaxed it, with its middle held. A reconstruction may have been missed.", "The remaining notes are on the crystal's structure and ground state.", "r²SCAN can choose the wrong magnetic order, or give one to a crystal that really has none."], "caution": "The crystal's structure or ground state is in some doubt; see the notes after the results.", "structure": {"cell": {"a": 9.6, "c": 6.146}, "sites": [["Y", "6c", 0.1543, 0.3777, 0], ["Co", "2a", 0, 0, 0.3281], ["Al", "2b", "1/3", "2/3", 0.426], ["S", "2b", "1/3", "2/3", 0.7887], ["S", "6c", 0.0912, 0.5698, 0.2713], ["S", "6c", 0.1019, 0.2351, 0.5929]], "relaxed_in": "r²SCAN", "starting_structure": "a calculated one from the Materials Project", "slab": {"atoms": 96, "thickness_A": 33.3, "surface_cell": {"a": 6.15, "b": 9.59, "gamma": 90.0}}}, "values": {"surface_energy_J_per_m2": 0.78, "ionisation_energy_eV": 5.73, "electron_affinity_eV": 5.05, "gap_at_face_eV": 0.52, "filled_surface_states_above_valence_top_eV": 0.16, "tensile_surface_stress_averaged_over_directions_N_per_m": 1.6, "outer_atoms_move_out_from_slab_middle_A": {"S": -0.27}, "moment_within_spheres_of_topmost_atoms_μB": {"Co": 2.41}, "their_moment_within_spheres_in_the_crystal_μB": {"Co": 2.43}}, "ground_state": {"method": "r²SCAN", "program": "dft", "energy_above_hull_meV_per_atom": 29, "magnetic_order": "antiferromagnetic", "kind_of_order_is_decided_in_this_method": false}, "notes_on_the_results": {"notes": ["A calculation of the band edges in HSE06 failed, since the slab's spins changed in one of its runs.", "Another cut of this face gives 0.64 J/m².", "The remaining notes are on the crystal's structure and ground state.", "In its magnetic order, a distortion shifts atoms by up to 0.02 Å, which is averaged out in the structure that is given.", "Without a U, the gap in r²SCAN of a compound with moments on an open d shell can be several times too narrow."]}, "run_times": {"this_property": ["The learned potential PET-OMat, first guess at the structure, which DFT may not use (48 atoms): 8 s on 4 vCPUs (Intel Xeon).", "The learned potential PET-OMat, screening and relaxations of candidate slabs, 5 runs: from 9 s (at most 96 atoms) to 6.3 min (at most 200 atoms, 6 faces) on 16 vCPUs, summing to 16 min.", "r²SCAN relaxation in a fixed cell, 8 runs (spin-polarised, cell with vacuum): from 2.4 min (48 atoms, 12 k-points, 7 steps) to 20 min (144 atoms, 8 k-points, 6 steps) on 16 vCPUs (AMD EPYC), summing to 81 min.", "r²SCAN relaxation in a fixed cell (240 atoms, 4 k-points, spin-polarised, cell with vacuum, 7 steps): 19 min on 32 vCPUs (AMD EPYC).", "r²SCAN single point, 15 runs (spin-polarised): from 40 s (48 atoms, 6 k-points, cell with vacuum) to 27 min (48 atoms, 280 k-points) on 16 vCPUs (AMD EPYC), summing to 99 min.", "r²SCAN single point, 5 runs (240 atoms, spin-polarised, cell with vacuum): from 19 min (6 k-points) to 63 min (20 k-points) on 32 vCPUs (AMD EPYC), summing to 3.1 h.", "r²SCAN single point with band energies, 5 runs (spin-polarised): from 25 s (48 atoms, 8 k-points, bands at 1 k-point) to 18 min (144 atoms, 10 k-points, bands at 17 k-points, cell with vacuum) on 16 vCPUs (AMD EPYC), summing to 45 min.", "r²SCAN single point with band energies (240 atoms, 6 k-points, bands at 14 k-points, spin-polarised, cell with vacuum): 36 min on 32 vCPUs (AMD EPYC).", "HSE06 single point with band energies (48 atoms, 8 k-points, bands at 2 k-points, spin-polarised): 4.7 min on 32 vCPUs (AMD EPYC).", "HSE06 single point, 2 runs (48 atoms, 6 k-points, spin-polarised, cell with vacuum): 8.3 to 8.5 min each on 16 vCPUs (AMD EPYC).", "HSE06 single point (96 atoms, 3 k-points, spin-polarised, cell with vacuum): 12 min on 32 vCPUs (AMD EPYC).", "Together these used 206 vCPU-hours.", "These runs were for 6 cuts of its faces together."]}}